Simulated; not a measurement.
{"formula": "CoSO4", "space_group": "Pmn2_1", "property": "band gap", "method": {"name": "HSE06, without phonons or spin–orbit coupling", "program": "dft", "known_error": "In our tests on 44 magnetic insulators of 3d metals, HSE06 missed the measured gap, mostly an edge of absorption, by 0.7 eV on average, and was usually too wide."}, "notes": ["Whether the gap is direct is judged in the zone of the magnetic cell, which is twice as large as the crystal's primitive cell and folds its bands.", "Excitations within a partly filled d shell can absorb light far below this gap.", "The remaining notes are on the crystal's structure and ground state.", "r²SCAN+U can choose the wrong magnetic order, or give one to a crystal that really has none."], "structure": {"cell": {"a": 5.904, "b": 4.708, "c": 4.676}, "sites": [["Co", "2a", 0, 0.0868, 0], ["S", "2a", 0, 0.6694, 0.4293], ["O", "2a", 0, 0.3736, 0.3403], ["O", "2a", 0, 0.6983, 0.74], ["O", "4b", 0.1989, 0.8238, 0.2995]], "relaxed_in": "r²SCAN+U (U = 2.3 eV on Co)", "starting_structure": "a calculated one from the Open Quantum Materials Database"}, "values": {"band_gap_eV": 4.71, "gap_type": "direct", "least_direct_gap_eV": 4.71, "sizes_of_the_largest_moments_within_atomic_spheres_μB": {"Co": 2.64}}, "measured": ["Measured on CoSO4 (β, Pnma): ordered moment 3.84 μB (for Co, 4.2 K, neutron diffraction).", "Measured on CoSO4 (β, Pnma): ordered moment 3.8 μB (for Co, 4.2 K)."], "ground_state": {"method": "r²SCAN+U", "program": "dft", "energy_above_hull_meV_per_atom": 38, "band_gap_eV": 3.52, "magnetic_order": "antiferromagnetic"}, "notes_on_the_results": {"notes": ["The remaining notes are on the crystal's structure and ground state.", "The crystal lies 38 meV per atom above another structure of this formula, one from the Materials Project in space group Cmcm."]}, "run_times": {"this_property": ["HSE06 single point with band energies (24 atoms, 24 k-points, bands at 4 k-points, spin-polarised): 45 s on 16 vCPUs (AMD EPYC)."]}}